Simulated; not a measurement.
{"formula": "RaCoO3", "space_group": "P6_3/mmc", "property": "refractive index and optical absorption", "method": {"name": "r²SCAN+U by independent particles, moved to HSE06's gap, without excitons, local fields, phonons or spin–orbit coupling", "program": "dft", "known_error": "We have no test on magnets, and in our tests on 54 other crystals with direct gaps over 1.2 eV, it missed the refractive index measured below the gap by 3% on average."}, "notes": ["In a magnet one shift for all transitions is crude, and those within an ion's own shell, which colour many such crystals, are missing.", "The onsets share the error of HSE06's gap. In our tests on 44 magnetic insulators of 3d metals, HSE06 missed the measured gap, mostly an edge of absorption, by 0.7 eV on average, and was usually too wide.", "The remaining notes are on the crystal's structure and ground state.", "One compound that might be among its lowest competing phases, Ra₈Co₇O₂₁ (structure by analogy, space group Fdd2, with 72 atoms in its primitive cell), went uncalculated, so the energy above the hull may be too low.", "Nearly all the compounds of Ra from which the hull is built are copies of like elements' compounds, so a missing competing phase is likelier than usual.", "In our tests on oxides, the gap in r²SCAN with a U missed measured ones by 0.5 eV on average, and was about as often too wide as too narrow.", "r²SCAN+U can choose the wrong magnetic order, or give one to a crystal that really has none."], "caution": "Some of these results are doubtful; see the notes after them.", "structure": {"cell": {"a": 5.816, "c": 4.787}, "sites": [["Ra", "2c", "1/3", "2/3", 0.25], ["Co", "2a", 0, 0, 0], ["O", "6h", 0.856, 0.712, 0.25]], "relaxed_in": "r²SCAN+U (U = 2.3 eV on Co)", "starting_structure": "a guess, made by putting other elements into another crystal's structure, with its cell estimated from like compounds, by learned potentials and a fit to DFT's volumes"}, "values": {"refractive_index_at_long_wavelengths": 2.3, "electronic_permittivity": 5.27, "refractive_index_at_589_nm": 2.43, "refractive_index_at_589_nm_by_polarisation": {"across c": 2.31, "along c": 2.66}, "birefringence_at_long_wavelengths": 0.275, "birefringence_at_589_nm": 0.348, "abbe_number": 11, "onset_of_direct_absorption_at_1_per_μm_eV": 3.21, "onset_above_band_gap_eV": 0.52, "onset_of_direct_absorption_at_10_per_μm_eV": 3.29, "direct_absorption_at_589_nm_per_μm": 0, "efficiency_of_an_ideal_solar_cell_0.5_μm_thick_by_direct_absorption_percent": 2.7}, "ground_state": {"method": "r²SCAN+U", "program": "dft", "energy_above_hull_meV_per_atom": 0, "magnetic_order": "antiferromagnetic", "kind_of_order_is_decided_in_this_method": false}, "notes_on_the_results": {"notes": ["Every transition is moved up by 1.38 eV, which makes the least direct gap 2.79 eV, as in HSE06. The band gap in HSE06 is 2.69 eV, and without phonons nothing is absorbed between the two.", "The transition across r²SCAN+U's least direct gap is forbidden or nearly so: its Kane energy 2|p|²/m is under 0.01 eV. No transition at that point up to 3.0 eV higher has a mean Kane energy of 1 eV.", "Direct absorption that is under 1 per μm, but can still matter in a thick piece, begins at the least direct gap of 2.79 eV.", "Some polarisation reaches 1 per μm at 3.19 eV, and at 3.38 eV all of them do, a spread of 0.19 eV. By axis, it is first reached at 3.22 eV across c and 3.21 eV along c.", "Up to 10 eV, the mean ε₂, smoothed by 0.1 eV, has peaks of 6.9 at 4.2 eV, 7.1 at 5.5 eV, 3.0 at 7.5 eV and 2.4 at 9.1 eV.", "Sunlight (AM1.5G) offers 4.1 mA/cm² above the band gap of 2.69 eV, of which a film 500 nm thick on a mirror, with no reflection at its front, absorbs 1.3 by direct transitions. With only the radiative loss of a perfect absorber with that gap, a film's efficiency would be 2.7%.", "The order of its spins splits polarisations that the given structure makes alike, so the spread of the onsets is unsure, and the birefringence may owe something to that order.", "The remaining notes are on the crystal's structure and ground state.", "The magnetic order is undecided, since the lowest states are too close to rank with confidence.", "The gap depends on the order: in r²SCAN+U and on the same k-points, another state, with a net moment of 1.0 μB per formula unit, has a gap that is 0.07 eV narrower."]}, "run_times": {"this_property": ["HSE06 single point with band energies (20 atoms, 24 k-points, bands at 5 k-points, spin-polarised): 59 s on 32 vCPUs (Intel Xeon).", "r²SCAN+U single point with independent-particle optics, 2 runs (20 atoms, 128 k-points, spin-polarised): 82 s (1 k-point for the optics, 66 empty bands) and 22 min (101 empty bands, k·p interpolation between the k-points) on 16 vCPUs (Intel Xeon).", "Together these used 6.7 vCPU-hours."]}}